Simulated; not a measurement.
{"guest": "In", "face": "Al₃Sc(111)", "about": "In in place of Sc, from the face inwards. That bears on whether it gathers at the face of a growing film of Al3Sc, or is buried in it. The face was cut from the crystal with a = 4.09 Å, with Al and Sc outermost.", "method": "Plane-wave PAW DFT in VASP 6.6.1, with its usual datasets at 450 eV. rev-vdW-DF2 made the structures, from the proposals of the learned potential PET-MAD. RPBE, BEEF-vdW and r²SCAN+rVV10 are single points on those, with all lengths scaled to each one's own lattice. The face is an ideal one, in a small cell with no other defect, and energies are electronic unless they say otherwise. The slab is Al54Sc18, 12.0 Å thick with its lowest 24 atoms held, in a cell of 0.87 nm² by 25.3 Å. Its k-mesh is 2×2 shifted for structures and 4×4 shifted for energies, which are extrapolated from a Gaussian smearing of 0.2 eV, and have a dipole correction. The slab's runs have no spin, and each state was tested for a magnet from one start in rev-vdW-DF2. Against rev-vdW-DF2's, lengths are +1.1% in RPBE, +0.1% in BEEF-vdW, -0.3% in r²SCAN+rVV10. The guest is counted from InH3 less 3/2 H2, in the gas, and the atom that it replaces from solid Sc, which needn't be in equilibrium with this compound.", "search": "One Sc atom was replaced in each of 3 of its planes. At each site, PET-MAD relaxed 32 starts up to 1.5 Å off the site, and DFT the lowest one or two that stayed within 2.4 Å of it and left the other atoms on theirs. Any structure in which whole planes of the film had slid was set aside, even if lower, since these values are for the unfaulted film. The guest may be lower between the atoms, on top of the face, or where a neighbour has filled the site, none of which is sought here, and nor is any barrier.", "known_errors": ["Our check against measurements, mostly quoted ones, had only lone atoms in pure metals, with no halogen and only two on a lattice site. It added the interstitials' zero-point energies. For the deepest H's energy against the enthalpy of solution in the bulk, in 14 cases (H), rev-vdW-DF2 was off by a mean 0.11 eV (24% of their mean size), and by 21% in the changes between them, which met our mark. The first figure is 42% in RPBE, 52% in BEEF-vdW and 23% in r²SCAN+rVV10. For the face's state against the deepest, beside the enthalpy of segregation, in 15 cases (C, S, Si and H), rev-vdW-DF2 was off by a mean 0.29 eV (23% of their mean size), and by 56% in the changes between them, which missed our mark. The first figure is 25% in RPBE, 25% in BEEF-vdW and 30% in r²SCAN+rVV10. Those on a lattice site were off by 0.70 eV (50%) and 0.75 eV (79%), against measurements that we had marked beforehand as weak.", "In random samples, the differences between a case's states and tops moved by a mean 0.01 eV (1% of their mean size) and at most 0.10 eV, in 174 cases, with two more k-points each way in rev-vdW-DF2. Lone atoms' formation energies then moved by a mean 0.01 eV (1% of their mean size) and at most 0.14 eV, in 171 cases. The Bader charges' grid wasn't tested.", "Our DFT code, a second code with its own datasets, differed on the energies between states and tops by a mean 0.02 eV (1% of their mean size) and at most 0.14 eV, in 122 cases, and in r²SCAN+rVV10 by a mean 0.02 eV (1% of their mean size) and at most 0.15 eV, in 122 cases. It didn't repeat the formation energies.", "On lattice sites, a larger slab moved those differences in rev-vdW-DF2 by a mean 0.11 eV (13% of their mean size) and at most 0.53 eV, in 18 cases, and the formation energies by a mean 0.09 eV (5% of their mean size) and at most 0.59 eV, in 20 cases.", "Between the atoms, a larger slab moved those differences in rev-vdW-DF2 by a mean 0.08 eV (4% of their mean size) and at most 0.37 eV, in 9 cases, and the formation energies by a mean 0.05 eV (4% of their mean size) and at most 0.20 eV, in 9 cases.", "With three times the starts, on the same potential, 1 of 119 states and 1 of 15 tops were new or over 0.05 eV lower."], "sites": [{"site_under_the_outermost_atoms_Å": 0.2, "the_guest_lies": "beside or over the vacancy, rather than in it", "formation_energy_eV": {"rev-vdW-DF2": -0.66, "RPBE": -0.32, "BEEF-vdW": -0.57, "r²SCAN+rVV10": -0.51, "range": "0.34 eV, 66% of their mean size", "signs": "agree"}, "energy_over_that_at_4.9_Å_eV": {"rev-vdW-DF2": -2.0, "RPBE": -1.92, "BEEF-vdW": -2.08, "r²SCAN+rVV10": -2.1, "range": "0.18 eV, 9% of their mean size", "signs": "agree"}, "in_rev-vdW-DF2": {"move_off_the_site_Å": 0.94, "height_over_the_clean_face's_outermost_atoms_Å": 0.7, "nearest_neighbours_Å": {"Al": [3.02, 3.02, 3.03, 3.03, 3.05, 3.05, 3.53, 3.53, 3.54]}, "bader_charge_e": -0.19, "largest_move_of_a_film_atom_Å": 0.11, "it_and_its_neighbours_Å": "In 0.00 0.00 0.70; Al 2.51 -1.46 -0.11; Al -2.52 1.45 -0.11; Al 2.53 1.45 -0.12; Al -0.01 2.92 -0.12; Al -0.02 -2.93 -0.13; Al -2.53 -1.48 -0.13; Al 1.64 -0.01 -2.43; Al -0.83 1.41 -2.43; Al -0.83 -1.43 -2.43"}}, {"site_under_the_outermost_atoms_Å": 2.6, "the_guest_lies": "beside or over the vacancy, rather than in it", "formation_energy_eV": {"rev-vdW-DF2": 0.56, "RPBE": 0.93, "BEEF-vdW": 0.78, "r²SCAN+rVV10": 0.89, "range": "0.37 eV, 47% of their mean size", "signs": "agree"}, "energy_over_that_at_4.9_Å_eV": {"rev-vdW-DF2": -0.79, "RPBE": -0.67, "BEEF-vdW": -0.74, "r²SCAN+rVV10": -0.71, "range": "0.12 eV, 16% of their mean size", "signs": "agree"}, "in_rev-vdW-DF2": {"move_off_the_site_Å": 0.81, "height_over_the_clean_face's_outermost_atoms_Å": -1.77, "nearest_neighbours_Å": {"Al": [2.86, 2.87, 2.9, 2.97, 2.97, 2.97, 2.97, 2.99, 2.99]}, "bader_charge_e": -0.42, "largest_move_of_a_film_atom_Å": 0.51, "it_and_its_neighbours_Å": "In 0.00 0.00 -1.77; Al 0.90 -1.61 0.42; Al -1.85 -0.02 0.41; Al 0.91 1.58 0.49; Al 2.46 -1.47 -2.54; Al -2.51 1.40 -2.54; Al 2.48 1.44 -2.56; Al 0.01 2.87 -2.56; Al 0.01 -2.89 -2.54; Al -2.51 -1.43 -2.54"}}, {"site_under_the_outermost_atoms_Å": 4.9, "the_guest_lies": "in the site", "formation_energy_eV": {"rev-vdW-DF2": 1.34, "RPBE": 1.6, "BEEF-vdW": 1.52, "r²SCAN+rVV10": 1.6, "range": "0.26 eV, 17% of their mean size", "signs": "agree"}, "in_rev-vdW-DF2": {"move_off_the_site_Å": 0.13, "height_over_the_clean_face's_outermost_atoms_Å": -4.79, "nearest_neighbours_Å": {"Al": [2.9, 2.9, 2.91, 2.91, 2.91, 2.91, 2.92, 2.92, 2.93, 3.0, 3.01, 3.02]}, "bader_charge_e": -0.39, "largest_move_of_a_film_atom_Å": 0.11, "it_and_its_neighbours_Å": "In 0.00 0.00 -4.79; Al 0.83 -1.44 -2.42; Al -1.67 0.00 -2.42; Al 0.01 -2.91 -4.90; Al 2.52 -1.45 -4.91; Al 0.83 1.45 -2.41; Al -2.53 -1.44 -4.90; Al -2.52 1.46 -4.91; Al 2.53 1.46 -4.92; Al 0.00 2.92 -4.91; Al -0.83 -1.43 -7.30; Al 1.67 0.01 -7.29; Al -0.83 1.46 -7.29"}}], "run_times": ["rev-vdW-DF2 single points on a crystal at several volumes in VASP, 2 runs (2 to 4 atoms): 396 to 442 s each on 16 vCPUs (AMD EPYC).", "RPBE single points on a crystal at several volumes in VASP, 2 runs (2 to 4 atoms): 30 to 56 s each on 16 vCPUs (AMD EPYC).", "BEEF-vdW single points on a crystal at several volumes in VASP, 2 runs (2 to 4 atoms): 408 to 589 s each on 16 vCPUs (AMD EPYC).", "r²SCAN+rVV10 single points on a crystal at several volumes in VASP, 2 runs (2 to 4 atoms): 170 to 231 s each on 16 vCPUs (AMD EPYC).", "a search with the learned potential PET-MAD, 4 runs (72 atoms): 62 to 80 s each on 16 vCPUs (AMD EPYC).", "rev-vdW-DF2 relaxation of a slab in VASP, with the learned potential PET-MAD choosing the steps, 5 runs (72 atoms): 397 to 788 s each on 16 vCPUs (AMD EPYC, Intel Xeon).", "rev-vdW-DF2 single point on a slab in VASP, with Bader's charges by critic2, 4 runs (72 atoms): 435 to 698 s each on 16 vCPUs (AMD EPYC).", "RPBE, BEEF-vdW and r²SCAN+rVV10 single points on a slab in VASP, 4 runs (72 atoms): 2,569 to 4,968 s each on 16 vCPUs (AMD EPYC, Intel Xeon).", "rev-vdW-DF2 test for spin in VASP, 4 runs (72 atoms): 769 to 5,944 s each on 16 vCPUs (AMD EPYC).", "rev-vdW-DF2 relaxation of a molecule, and its single points in four functionals, in VASP, 2 runs (2 to 4 atoms): 132 to 344 s each on 16 vCPUs (AMD EPYC)."]}